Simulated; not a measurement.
{"material": "Si₀.₂₈₁₂₅Ge₀.₇₁₈₇₅/Si₀.₁₅₆₂₅Ge₀.₈₄₃₇₅ on Si₀.₂₅Ge₀.₇₅(001)", "family": "junctions of silicon, germanium and tin", "design": {"substrate": "Si0.25Ge0.75", "face": "001", "first": "Si0.28125Ge0.71875", "second": "Si0.15625Ge0.84375"}, "junction": "Si₀.₂₈₁₂₅Ge₀.₇₁₈₇₅/Si₀.₁₅₆₂₅Ge₀.₈₄₃₇₅ on Si₀.₂₅Ge₀.₇₅(001)", "substrate": "Si0.25Ge0.75", "face": "001", "method": "VASP. Each layer is strained to the substrate's lattice and relaxed in r²SCAN+rVV10. Its band edges are HSE06's, plus the shift that spin–orbit coupling gives the valence edge in r²SCAN. A superlattice of the two, relaxed in r²SCAN, lines them up. An alloy's conduction edge is the centre of its lowest unfolded valley. Its valence edge comes from the centre of its cell's three top levels, split again by the standard three-band formula, with its parents' calculated splitting under this strain and the cell's own strength of spin–orbit coupling.", "check_against_measurements": {"summary": "Against 19 measured junctions on (001), the barrier for holes missed by 0.10 eV on average, which passed narrowly. Most were measured by only one laboratory each, 17 have pure silicon as one side, and only three differ in tin, by up to 10%. The four barriers for electrons all join silicon to alloys with at most 35% germanium, so those in germanium-rich or tin alloys are unchecked, as are junctions of germanium with its tin alloys, the (110) face and the gaps.", "properties": {"barrier for holes": {"bar": "met", "least_change_taken_as_resolved": "0.2 eV"}, "barrier for electrons": {"bar": "missed, with only four measured junctions against the six needed, though those were 0.05 eV off on average", "least_change_taken_as_resolved": "0.2 eV"}}}, "limits": "The atoms are at rest and the interfaces abrupt. Each layer is taken as coherent and uniform, whether or not it could be grown so. This method's gaps are mostly too small, by up to about 0.3 eV in cubic III–V compounds, 0.5 in cubic II–VI ones and 0.9 in ZnO, so it can close a narrow gap that is really open. Against the centre of the top levels in cells of 256 atoms, in r²SCAN without spin–orbit coupling, an alloy's valence edge was mostly within 0.04 eV, but up to 0.12 too low in alloys of very unlike anions, whose highest, partly localised level lay up to 0.18 above it. The small cell also mixes the valleys, so the conduction edge can lie 0.3 eV above the cell's lowest level, and is then uncertain by about 0.1.", "definition": "A barrier is the step in energy that a carrier meets in passing from the first layer into the second, as the mean of the superlattice's two interfaces. For electrons it is the second layer's conduction edge less the first's, and for holes the first layer's valence edge less the second's.", "barriers_eV": {"HSE06": {"electrons": 0.1, "holes": -0.102}, "HSE06 with spin–orbit coupling": {"electrons": 0.1, "holes": -0.118}}, "alignment_as_calculated": "of type II, with electrons in the first layer and holes in the second, whose edges lie 0.80 eV apart, though its smaller barrier is near enough to zero for the method's error to change the type", "first_layer": {"material": "Si0.28125Ge0.71875", "cell": "one special quasirandom structure of 32 atoms", "unstrained_a_by_Vegards_law_A": 5.589, "mean_strain_in_plane_percent": 0.13, "strain_along_growth_axis_percent": -0.29, "mean_tensile_stress_in_plane_GPa": 0.4, "mean_bond_lengths_A": {"Ge–Ge": 2.442, "Si–Ge": 2.402, "Si–Si": 2.368}, "band_gap_eV": {"HSE06": 0.987, "HSE06 with spin–orbit coupling": 0.917}, "HSE06_valleys_above_conduction_edge_eV": {"Δ": [0.07, 0.06, 0.0], "X": [0.2, 0.16, 0.09], "L": [0.17, 0.17, 0.14, 0.16], "Γ": [0.79]}, "splitting_of_top_two_valence_bands_from_its_parents_under_this_strain_eV": 0.011, "small_cells_own_highest_level_above_the_valence_edge_eV": 0.002, "structure_before_relaxing": {"cell_A": [[7.914, 0.0, 0.0], [0.0, 7.914, 0.0], [0.0, 0.0, 11.165]], "symbols": ["Si", "Si", "Si", "Ge", "Ge", "Si", "Ge", "Ge", "Ge", "Ge", "Ge", "Si", "Ge", "Ge", "Ge", "Si", "Ge", "Si", "Ge", "Ge", "Ge", "Ge", "Ge", "Ge", "Si", "Ge", "Ge", "Ge", "Ge", "Ge", "Ge", "Si"], "positions_A": [[0.0, 0.0, 0.698], [1.978, 0.0, 2.093], [1.978, 1.978, 3.489], [0.0, 1.978, 4.885], [0.0, 0.0, 6.28], [1.978, 0.0, 7.676], [1.978, 1.978, 9.071], [0.0, 1.978, 10.467], [0.0, 3.957, 0.698], [1.978, 3.957, 2.093], [1.978, 5.935, 3.489], [0.0, 5.935, 4.885], [0.0, 3.957, 6.28], [1.978, 3.957, 7.676], [1.978, 5.935, 9.071], [0.0, 5.935, 10.467], [3.957, 0.0, 0.698], [5.935, 0.0, 2.093], [5.935, 1.978, 3.489], [3.957, 1.978, 4.885], [3.957, 0.0, 6.28], [5.935, 0.0, 7.676], [5.935, 1.978, 9.071], [3.957, 1.978, 10.467], [3.957, 3.957, 0.698], [5.935, 3.957, 2.093], [5.935, 5.935, 3.489], [3.957, 5.935, 4.885], [3.957, 3.957, 6.28], [5.935, 3.957, 7.676], [5.935, 5.935, 9.071], [3.957, 5.935, 10.467]]}, "structure_after_relaxing": {"cell_A": [[7.914, 0.0, 0.0], [0.0, 7.914, 0.0], [0.0, 0.0, 11.145]], "symbols": ["Si", "Si", "Si", "Ge", "Ge", "Si", "Ge", "Ge", "Ge", "Ge", "Ge", "Si", "Ge", "Ge", "Ge", "Si", "Ge", "Si", "Ge", "Ge", "Ge", "Ge", "Ge", "Ge", "Si", "Ge", "Ge", "Ge", "Ge", "Ge", "Ge", "Si"], "positions_A": [[0.004, -0.022, 0.724], [1.951, 0.013, 2.084], [1.977, 1.952, 3.439], [0.03, 1.969, 4.843], [0.031, -0.029, 6.27], [1.979, -0.013, 7.675], [1.974, 1.949, 9.043], [0.004, 1.942, 10.475], [0.009, 3.98, 0.674], [2.001, 3.941, 2.084], [1.952, 5.961, 3.471], [0.005, 5.942, 4.864], [0.004, 3.984, 6.234], [1.969, 3.97, 7.673], [1.979, 5.967, 9.096], [0.009, 5.971, 10.481], [3.953, -0.026, 0.73], [5.963, -0.01, 2.064], [5.936, 1.948, 3.443], [3.927, 1.96, 4.843], [3.927, -0.002, 6.293], [5.936, -0.009, 7.669], [5.94, 1.974, 9.066], [3.952, 1.995, 10.474], [3.948, 3.984, 0.682], [5.914, 3.97, 2.062], [5.963, 5.968, 3.478], [3.953, 5.952, 4.864], [3.952, 3.957, 6.257], [5.944, 3.966, 7.668], [5.935, 5.94, 9.119], [3.948, 5.923, 10.481]]}}, "second_layer": {"material": "Si0.15625Ge0.84375", "cell": "one special quasirandom structure of 32 atoms", "unstrained_a_by_Vegards_law_A": 5.616, "mean_strain_in_plane_percent": -0.36, "strain_along_growth_axis_percent": 0.15, "mean_tensile_stress_in_plane_GPa": -0.4, "mean_bond_lengths_A": {"Ge–Ge": 2.44, "Si–Ge": 2.4, "Si–Si": 2.362}, "band_gap_eV": {"HSE06": 0.984, "HSE06 with spin–orbit coupling": 0.899}, "HSE06_valleys_above_conduction_edge_eV": {"L": [0.0, 0.02, 0.01, 0.01], "Δ": [0.02, 0.02, 0.05], "X": [0.14, 0.15, 0.17], "Γ": [0.44]}, "splitting_of_top_two_valence_bands_from_its_parents_under_this_strain_eV": 0.033, "small_cells_own_highest_level_above_the_valence_edge_eV": -0.0, "structure_before_relaxing": {"cell_A": [[7.914, 0.0, 0.0], [0.0, 7.914, 0.0], [0.0, 0.0, 11.27]], "symbols": ["Si", "Ge", "Ge", "Ge", "Si", "Ge", "Ge", "Ge", "Ge", "Ge", "Ge", "Ge", "Si", "Ge", "Ge", "Ge", "Ge", "Ge", "Si", "Si", "Ge", "Ge", "Ge", "Ge", "Ge", "Ge", "Ge", "Ge", "Ge", "Ge", "Ge", "Ge"], "positions_A": [[0.0, 0.0, 0.704], [1.978, 0.0, 2.113], [1.978, 1.978, 3.522], [0.0, 1.978, 4.931], [0.0, 0.0, 6.339], [1.978, 0.0, 7.748], [1.978, 1.978, 9.157], [0.0, 1.978, 10.565], [0.0, 3.957, 0.704], [1.978, 3.957, 2.113], [1.978, 5.935, 3.522], [0.0, 5.935, 4.931], [0.0, 3.957, 6.339], [1.978, 3.957, 7.748], [1.978, 5.935, 9.157], [0.0, 5.935, 10.565], [3.957, 0.0, 0.704], [5.935, 0.0, 2.113], [5.935, 1.978, 3.522], [3.957, 1.978, 4.931], [3.957, 0.0, 6.339], [5.935, 0.0, 7.748], [5.935, 1.978, 9.157], [3.957, 1.978, 10.565], [3.957, 3.957, 0.704], [5.935, 3.957, 2.113], [5.935, 5.935, 3.522], [3.957, 5.935, 4.931], [3.957, 3.957, 6.339], [5.935, 3.957, 7.748], [5.935, 5.935, 9.157], [3.957, 5.935, 10.565]]}, "structure_after_relaxing": {"cell_A": [[7.914, 0.0, 0.0], [0.0, 7.914, 0.0], [0.0, 0.0, 11.249]], "symbols": ["Si", "Ge", "Ge", "Ge", "Si", "Ge", "Ge", "Ge", "Ge", "Ge", "Ge", "Ge", "Si", "Ge", "Ge", "Ge", "Ge", "Ge", "Si", "Si", "Ge", "Ge", "Ge", "Ge", "Ge", "Ge", "Ge", "Ge", "Ge", "Ge", "Ge", "Ge"], "positions_A": [[-0.005, 0.008, 0.718], [1.951, 0.006, 2.1], [1.994, 1.974, 3.545], [-0.027, 1.979, 4.944], [-0.003, 0.005, 6.32], [1.955, 0.008, 7.698], [1.965, 1.974, 9.132], [-0.001, 1.95, 10.569], [-0.006, 3.948, 0.716], [1.977, 3.951, 2.122], [1.964, 5.94, 3.521], [-0.001, 5.935, 4.968], [-0.003, 3.952, 6.321], [1.951, 3.949, 7.704], [1.969, 5.94, 9.127], [-0.005, 5.963, 10.576], [3.961, 0.004, 0.709], [5.962, 0.032, 2.123], [5.922, 1.974, 3.544], [3.984, 1.974, 4.894], [3.962, 0.031, 6.298], [5.96, 0.004, 7.704], [5.948, 1.974, 9.132], [3.957, 1.978, 10.532], [3.962, 3.953, 0.709], [5.935, 3.926, 2.147], [5.948, 5.941, 3.521], [3.957, 5.94, 4.914], [3.962, 3.927, 6.298], [5.964, 3.953, 7.711], [5.945, 5.94, 9.127], [3.961, 5.936, 10.538]]}}, "superlattice_before_relaxing": {"cell_A": [[7.914, 0.0, 0.0], [0.0, 7.914, 0.0], [0.0, 0.0, 33.591]], "symbols": ["Si", "Si", "Si", "Ge", "Ge", "Si", "Ge", "Ge", "Ge", "Ge", "Ge", "Si", "Ge", "Ge", "Ge", "Si", "Ge", "Si", "Ge", "Ge", "Ge", "Ge", "Ge", "Ge", "Si", "Ge", "Ge", "Ge", "Ge", "Ge", "Ge", "Si", "Si", "Si", "Si", "Ge", "Ge", "Ge", "Ge", "Si", "Ge", "Si", "Ge", "Ge", "Si", "Ge", "Ge", "Ge", "Si", "Ge", "Ge", "Ge", "Si", "Ge", "Ge", "Ge", "Ge", "Ge", "Ge", "Ge", "Si", "Ge", "Ge", "Ge", "Ge", "Ge", "Si", "Si", "Ge", "Ge", "Ge", "Ge", "Ge", "Ge", "Ge", "Ge", "Ge", "Ge", "Ge", "Ge", "Si", "Ge", "Ge", "Ge", "Ge", "Ge", "Ge", "Ge", "Ge", "Ge", "Si", "Si", "Ge", "Ge", "Ge", "Ge"], "positions_A": [[0.004, 7.892, 0.724], [1.951, 0.013, 2.084], [1.977, 1.952, 3.439], [0.03, 1.969, 4.843], [0.031, 7.885, 6.27], [1.979, 7.901, 7.675], [1.974, 1.949, 9.043], [0.004, 1.942, 10.475], [0.009, 3.98, 0.674], [2.001, 3.941, 2.084], [1.952, 5.961, 3.471], [0.005, 5.942, 4.864], [0.004, 3.984, 6.234], [1.969, 3.97, 7.673], [1.979, 5.967, 9.096], [0.009, 5.971, 10.481], [3.953, 7.888, 0.73], [5.963, 7.903, 2.064], [5.936, 1.948, 3.443], [3.927, 1.96, 4.843], [3.927, 7.912, 6.293], [5.936, 7.904, 7.669], [5.94, 1.974, 9.066], [3.952, 1.995, 10.474], [3.948, 3.984, 0.682], [5.914, 3.97, 2.062], [5.963, 5.968, 3.478], [3.953, 5.952, 4.864], [3.952, 3.957, 6.257], [5.944, 3.966, 7.668], [5.935, 5.94, 9.119], [3.948, 5.923, 10.481], [0.004, 7.892, 11.869], [1.951, 0.013, 13.229], [1.977, 1.952, 14.585], [0.03, 1.969, 15.988], [0.009, 3.98, 11.819], [2.001, 3.941, 13.229], [1.952, 5.961, 14.616], [0.005, 5.942, 16.009], [3.953, 7.888, 11.875], [5.963, 7.903, 13.209], [5.936, 1.948, 14.589], [3.927, 1.96, 15.988], [3.948, 3.984, 11.827], [5.914, 3.97, 13.207], [5.963, 5.968, 14.623], [3.953, 5.952, 16.009], [7.909, 0.008, 17.435], [1.951, 0.006, 18.817], [1.994, 1.974, 20.263], [7.887, 1.979, 21.662], [7.911, 0.005, 23.038], [1.955, 0.008, 24.416], [1.965, 1.974, 25.85], [7.913, 1.95, 27.287], [7.908, 3.948, 17.434], [1.977, 3.951, 18.839], [1.964, 5.94, 20.239], [7.913, 5.935, 21.686], [7.91, 3.952, 23.039], [1.951, 3.949, 24.422], [1.969, 5.94, 25.845], [7.909, 5.963, 27.294], [3.961, 0.004, 17.427], [5.962, 0.032, 18.84], [5.922, 1.974, 20.262], [3.984, 1.974, 21.612], [3.962, 0.031, 23.016], [5.96, 0.004, 24.421], [5.948, 1.974, 25.85], [3.957, 1.978, 27.25], [3.962, 3.953, 17.427], [5.935, 3.926, 18.864], [5.948, 5.941, 20.239], [3.957, 5.94, 21.632], [3.962, 3.927, 23.016], [5.964, 3.953, 24.429], [5.945, 5.94, 25.845], [3.961, 5.936, 27.256], [7.909, 0.008, 28.684], [1.951, 0.006, 30.066], [1.994, 1.974, 31.512], [7.887, 1.979, 32.911], [7.908, 3.948, 28.683], [1.977, 3.951, 30.088], [1.964, 5.94, 31.488], [7.913, 5.935, 32.935], [3.961, 0.004, 28.676], [5.962, 0.032, 30.089], [5.922, 1.974, 31.511], [3.984, 1.974, 32.861], [3.962, 3.953, 28.676], [5.935, 3.926, 30.113], [5.948, 5.941, 31.488], [3.957, 5.94, 32.881]]}, "superlattice_after_relaxing": {"cell_A": [[7.914, 0.0, 0.0], [0.0, 7.914, 0.0], [0.0, 0.0, 33.591]], "symbols": ["Si", "Si", "Si", "Ge", "Ge", "Si", "Ge", "Ge", "Ge", "Ge", "Ge", "Si", "Ge", "Ge", "Ge", "Si", "Ge", "Si", "Ge", "Ge", "Ge", "Ge", "Ge", "Ge", "Si", "Ge", "Ge", "Ge", "Ge", "Ge", "Ge", "Si", "Si", "Si", "Si", "Ge", "Ge", "Ge", "Ge", "Si", "Ge", "Si", "Ge", "Ge", "Si", "Ge", "Ge", "Ge", "Si", "Ge", "Ge", "Ge", "Si", "Ge", "Ge", "Ge", "Ge", "Ge", "Ge", "Ge", "Si", "Ge", "Ge", "Ge", "Ge", "Ge", "Si", "Si", "Ge", "Ge", "Ge", "Ge", "Ge", "Ge", "Ge", "Ge", "Ge", "Ge", "Ge", "Ge", "Si", "Ge", "Ge", "Ge", "Ge", "Ge", "Ge", "Ge", "Ge", "Ge", "Si", "Si", "Ge", "Ge", "Ge", "Ge"], "positions_A": [[-0.0, 7.928, 0.73], [1.954, 0.035, 2.075], [1.979, 1.951, 3.452], [0.032, 1.969, 4.852], [0.033, 7.879, 6.27], [1.977, 7.898, 7.682], [1.973, 1.949, 9.048], [0.006, 1.941, 10.485], [-0.002, 3.943, 0.686], [2.009, 3.918, 2.069], [1.957, 5.961, 3.441], [0.009, 5.943, 4.846], [0.006, 3.991, 6.232], [1.968, 3.975, 7.678], [1.978, 5.968, 9.106], [0.009, 5.973, 10.49], [3.958, 7.947, 0.719], [5.961, 7.917, 2.064], [5.935, 1.945, 3.462], [3.924, 1.959, 4.855], [3.923, 7.908, 6.299], [5.936, 7.9, 7.674], [5.94, 1.976, 9.072], [3.95, 1.997, 10.487], [3.96, 3.925, 0.661], [5.906, 3.954, 2.068], [5.957, 5.969, 3.465], [3.948, 5.952, 4.857], [3.951, 3.961, 6.26], [5.945, 3.971, 7.671], [5.935, 5.939, 9.131], [3.947, 5.922, 10.493], [0.005, 7.889, 11.878], [1.949, 0.008, 13.242], [1.973, 1.946, 14.589], [0.026, 1.947, 15.994], [0.013, 3.984, 11.827], [1.996, 3.949, 13.253], [1.946, 5.97, 14.654], [-0.007, 5.965, 16.057], [3.951, 7.884, 11.886], [5.965, 7.9, 13.213], [5.939, 1.949, 14.582], [3.93, 1.96, 15.977], [3.944, 3.988, 11.844], [5.918, 3.975, 13.212], [5.969, 5.969, 14.635], [3.965, 5.952, 16.03], [7.912, -0.006, 17.402], [1.941, 0.005, 18.811], [1.986, 1.976, 20.25], [7.887, 1.981, 21.658], [7.91, 0.003, 23.03], [1.955, 0.008, 24.408], [1.964, 1.975, 25.846], [7.913, 1.95, 27.29], [7.911, 3.964, 17.393], [1.972, 3.951, 18.82], [1.962, 5.936, 20.227], [7.911, 5.932, 21.675], [7.91, 3.953, 23.033], [1.95, 3.949, 24.414], [1.968, 5.938, 25.84], [7.91, 5.963, 27.296], [3.959, 0.014, 17.442], [5.974, 0.038, 18.828], [5.93, 1.976, 20.25], [3.984, 1.975, 21.594], [3.963, 0.031, 23.003], [5.96, 0.004, 24.415], [5.95, 1.975, 25.846], [3.958, 1.982, 27.245], [3.958, 3.942, 17.407], [5.94, 3.918, 18.836], [5.951, 5.936, 20.216], [3.96, 5.938, 21.615], [3.963, 3.925, 23.005], [5.965, 3.952, 24.422], [5.946, 5.939, 25.84], [3.961, 5.932, 27.25], [7.908, 0.008, 28.691], [1.963, 0.006, 30.06], [2.005, 1.966, 31.517], [7.884, 1.941, 32.886], [7.908, 3.948, 28.692], [1.979, 3.951, 30.099], [1.975, 5.948, 31.492], [7.919, 5.973, 32.925], [3.962, 0.003, 28.66], [5.949, 0.03, 30.087], [5.909, 1.966, 31.513], [3.985, 1.987, 32.892], [3.962, 3.954, 28.68], [5.933, 3.929, 30.127], [5.938, 5.949, 31.504], [3.951, 5.924, 32.917]]}, "run_times": ["r²SCAN+rVV10 relaxation of a strained layer in VASP, 2 runs (32 atoms): 1,585 to 4,111 s each on 16 vCPUs (Intel Xeon).", "r²SCAN and HSE06 levels of a strained layer in VASP, 2 runs (32 atoms): 3,224 to 4,453 s each on 16 vCPUs (AMD EPYC, Intel Xeon).", "r²SCAN levels of a strained layer, without and with spin–orbit coupling, in VASP, 2 runs (32 atoms): 714 to 752 s each on 16 vCPUs (AMD EPYC, Intel Xeon).", "r²SCAN relaxation of the superlattice in VASP (96 atoms): 991 s on 60 vCPUs (AMD EPYC)."]}